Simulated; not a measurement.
{"formula": "CaO", "space_group": "Pm-3m", "property": "elastic stiffness", "method": {"name": "r²SCAN, from the stresses under strains of about 1% with the atoms relaxed, at 0 K", "program": "dft", "known_error": "In our tests of r²SCAN on semiconductors and insulators without moments, the bulk modulus was typically 6% from the measured one (167 crystals), and the shear modulus 4%, mostly too high (57)."}, "notes": ["The constants are the independent ones, in Voigt's notation.", "The remaining notes are on the crystal's structure and ground state.", "The gap in r²SCAN is typically 20 to 30% too narrow, by our tests."], "values": {"bulk_modulus_GPa": null, "shear_modulus_GPa": null, "young_modulus_GPa": null, "poisson_ratio": null, "elastically_stable": false, "elastic_constants_GPa": {"C11": 392, "C12": -12.8, "C44": -5.3}, "density_g_per_cm3": 3.81}, "measured": ["Measured on CaO (Fm-3m): density 3.4 g/cm³ (298 K).", "Measured on CaO (Fm-3m): density 3.35 g/cm³ (theoretical (fully dense)).", "Measured on CaO (Fm-3m): density 3.3 g/cm³ (298 K)."], "structure": {"cell": {"a": 2.903}, "sites": [["Ca", "1a", 0, 0, 0], ["O", "1b", 0.5, 0.5, 0.5]], "relaxed_in": "r²SCAN", "starting_structure": "a calculated one from the Materials Cloud three-dimensional crystals database, as copied in the data set Massive Atomic Diversity"}, "ground_state": {"method": "r²SCAN", "program": "dft", "energy_above_hull_meV_per_atom": 477, "magnetic_order": "none"}, "notes_on_the_results": {"notes": ["The crystal is mechanically unstable, and has no moduli: the strain ε₆ lowers its energy.", "The remaining notes are on the crystal's structure and ground state.", "The crystal lies 477 meV per atom above another structure of this formula, a measured one (COD 9006712) in space group Fm-3m."]}, "run_times": {"this_property": ["r²SCAN relaxation in a fixed cell for the elastic constants, 2 runs (2 atoms, 686 k-points, 1 step): 3 s each on 4 vCPUs (AMD EPYC 9R45)."]}}